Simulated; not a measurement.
{"formula": "RbCaF3", "space_group": "Pm-3m", "property": "the elastic constants, and the bulk, shear and Young's moduli, in a hybrid", "method": {"name": "small strains in a hybrid, starting from the crystal as relaxed in B3LYP", "program": "dft", "run_in": "B3LYP", "as_run": ["The DFT code strained the relaxed crystal in B3LYP. Its stresses are corrected for a coarse k-mesh by runs of r²SCAN."], "in_general": "The crystal is strained slightly along each independent direction, in the hybrid that relaxed it and its own magnetic order. Each cell's atoms are relaxed on a coarse k-mesh, and r²SCAN's change of stress on a fine one corrects for that, except in a magnetic or correlated insulator, or where a strain nearly closes r²SCAN's gap. The moduli are Hill's means at 0 K. The DFT code relaxes the crystal and each strained cell's atoms, and gives the stresses. Our own scripts combine them and fit the constants."}, "notes": ["The DFT code strained the relaxed crystal in B3LYP. Its stresses are corrected for a coarse k-mesh by runs of r²SCAN."], "values": {"bulk_modulus_in_GPa": 49, "shear_modulus_in_GPa": 27, "Young's_modulus_in_GPa": 69}, "structure": {"cell": {"a": 4.507}, "sites": [["Rb", "1a", 0, 0, 0], ["Ca", "1b", 0.5, 0.5, 0.5], ["F", "3c", 0, 0.5, 0.5]], "relaxed_in": "B3LYP", "starting_structure": "a measured one from the Crystallography Open Database"}, "notes_on_the_results": {"notes": ["Elastic constants in GPa (atoms relaxed under strains of about 1%): C₁₁ = 105, C₁₂ = 21.5, C₄₄ = 20.6.", "A polycrystal, by Hill's mean: bulk modulus 49.4 GPa, shear modulus 27.4 GPa, Young's modulus 69.4 GPa, Poisson's ratio 0.27.", "Held at the hybrid's lattice and not its own, and with its atoms relaxed, r²SCAN gives a bulk modulus of 46.0 GPa and a shear modulus of 27.3 GPa."]}, "run_times": {"this_calculation": ["r²SCAN relaxation in a fixed cell for the elastic constants, 3 runs (5 atoms, 256 k-points, 1 step): 5 to 7 s each on 4 vCPUs (Intel Xeon), summing to 19 s.", "B3LYP relaxation in a fixed cell for the elastic constants, 2 runs (5 atoms, 32 k-points, 1 step): 4 to 5 s each on 16 vCPUs (AMD EPYC).", "r²SCAN single point for the elastic constants, 4 runs (5 atoms): from 4 s (32 k-points) to 6 s (256 k-points) on 4 vCPUs (Intel Xeon), summing to 19 s.", "Together these used 4.9 vCPU-minutes."]}}